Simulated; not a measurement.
{"formula": "ZnSnAsP", "space_group": "I2_12_12_1", "property": "dielectric response", "method": {"name": "r²SCAN perturbation theory, at 0 K", "program": "dft", "known_error": "In our tests against measurements, in r²SCAN, electronic permittivities of main-group and closed-shell compounds were typically 4% too high (65 crystals), and static ones under 20 were 4% off (85, mostly measured at room temperature)."}, "notes": ["In our tests on crystals that have gaps under 1.5 eV and no Pb or Bi, the electronic permittivity was up to 40% off.", "The indices and the reflectance, at normal incidence, hold well below the gap and above the vibrations, and the polarisability is by Clausius and Mossotti's relation. A single permittivity is a mean over directions, and the single index and the reflectance follow from the mean electronic permittivity. The principal indices are listed lowest first, and the birefringence is their spread.", "Tensors have x along a and y in the plane of a and b, and a Born tensor is that of the atom at its site's listed position, with a row for each direction of the field.", "The listed frequencies are harmonic, at Γ and transverse, with each degenerate set given once. Stability away from Γ wasn't calculated.", "The static permittivity is for a cell that keeps its shape, so it leaves out any part from a piezoelectric strain.", "The values leave out spin–orbit coupling."], "caution": "Some of these results are doubtful; see the notes after them.", "values": {"static_permittivity": 14.2, "electronic_permittivity": 11.9, "ionic_permittivity": 2.24, "refractive_index": 3.46, "principal_refractive_indices": [3.451, 3.454, 3.46], "birefringence": 0.009, "reflectance_below_the_gap": 0.304, "electronic_polarisability_Å3_per_formula_unit": 17.9, "static_permittivity_tensor": [[14.2, 0, 0], [0, 14.1, 0], [0, 0, 14.3]], "electronic_permittivity_tensor": [[11.9, 0, 0], [0, 12.0, 0], [0, 0, 11.9]], "born_charges_e": [{"site": "Zn", "mean": 1.81, "tensor": [[1.79, 0.26, 0], [-0.14, 1.84, 0], [0, 0, 1.81]]}, {"site": "Sn", "mean": 2.47, "tensor": [[2.41, -0.45, 0], [0.34, 2.39, 0], [0, 0, 2.6]]}, {"site": "As", "mean": -1.97, "tensor": [[-1.76, 0, 0], [0, -2.03, 0.01], [0, 0.18, -2.13]]}, {"site": "P", "mean": -2.31, "tensor": [[-2.44, 0, -0.01], [0, -2.21, 0], [0.06, 0, -2.27]]}], "infrared_active_frequencies_cm-1": [75, 77, 90, 98, 111, 167, 171, 210, 222, 224, 232, 234, 308, 313, 315, 321, 328], "permittivity_that_each_adds": [0.0, 0.0, 0.04, 0.0, 0.01, 0.06, 0.0, 0.0, 0.17, 0.34, 0.24, 0.17, 0.3, 0.35, 0.36, 0.14, 0.06], "other_optical_frequencies_cm-1": [95, 196, 210, 325], "highest_polar_longitudinal_frequency_cm-1": 335}, "structure": {"cell": {"a": 5.737, "b": 5.766, "c": 11.557}, "sites": [["Zn", "4c", 0, 0.25, 0.1164], ["Sn", "4c", 0, 0.25, 0.6236], ["As", "4a", 0.779, 0, 0.25], ["P", "4b", 0.25, 0.0169, 0]], "relaxed_in": "r²SCAN", "starting_structure": "a calculated one, made by putting other elements into a structure from the Materials Project or the Crystallography Open Database and relaxing it with the learned potential PET-OMat"}, "ground_state": {"method": "r²SCAN", "program": "dft", "energy_above_hull_meV_per_atom": 5, "magnetic_order": "none"}, "notes_on_the_results": {"notes": ["The k-mesh may be coarse for the vibrations. It wasn't refined further, since a small error in their forces would change the static permittivity by under 4%.", "The least direct gap is only 0.76 eV in r²SCAN, whose gaps are usually too narrow, so the electronic permittivity and the figures that follow from it may be too large. In our tests r²SCAN's ε∞ was 7% above measurement in GaAs, but 29% in Cu₂O, whose band edge has d states.", "Of the 2.24 that the ions add to the mean permittivity, 0.36 comes from the vibration at 315 cm⁻¹ (kinetic energy 80% P and 13% Sn), 0.35 from that at 313 cm⁻¹ (86% P and 11% Zn) and 0.34 from that at 224 cm⁻¹ (73% As and 15% Zn). The lowest vibration that adds 0.1 or more is at 222 cm⁻¹ (60% As and 39% Zn), and adds 0.17. The polar vibrations' mean frequency, weighted by what each adds and taken over inverse squares, is 260 cm⁻¹. That leaves out those under 167 cm⁻¹, which together add only 0.05.", "The lowest optical vibration's kinetic energy is 43% Sn, 32% Zn and 15% As, and the highest one's 90% P.", "The remaining notes are on the crystal's structure and ground state.", "At its size, the gap in r²SCAN is typically 20 to 40% too narrow, by our tests, and can be under half the real one."]}, "run_times": {"this_property": ["r²SCAN DFPT Γ-point phonons, permittivity and Born charges with their ground state (8 atoms, 200 k-points, further k-points of its own for the field's response): 6.9 min on 16 vCPUs (AMD EPYC)."]}}